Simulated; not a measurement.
{"material": "LaNi₃ on AlN(000-1)", "family": "contacts to nitride semiconductors", "design": {"semiconductor": "AlN", "face": "(000-1)", "contact": "LaNi3"}, "name": "LaNi₃ on AlN(000-1)", "semiconductor": "AlN", "semiconductor_face": "(000-1)", "contact": "LaNi3", "contact_structure": "relaxed from COD 1539220", "contact_space_group": "R-3m", "spin": "none, so any magnetic order is left out", "terminating_element": null, "segregated_element": null, "method": "Periodic cells of alternating semiconductor and contact, each with two interfaces and its own orientation of the contact, which takes the strain. The learned potential PET-MAD chose each cell's endings and arrangement. Our DFT code then relaxed all but the semiconductor's middle in r²SCAN (PAW, 480 eV). A barrier joins r²SCAN's Fermi level to the bulk's HSE06 band edges through the electrostatic potential in that middle, with spin–orbit coupling in the valence edge. It is the named face's, and the interface energy is the mean of that face's and the opposite one's. The interface energy is against the bulk semiconductor and the strained contact, whose strain energy is the learned potential's, at the chemical potentials given, which are in the middle of any range that is left free, and against the pure element for any added atoms. That with no reservoir has each cell at the potentials that favour it least, of those that the two crystals allow. A relaxation has settled once its forces are under 0.12 eV/Å and the next step promises under 0.03 eV, or once they are under 0.35 eV/Å and two steps have gained under 0.03 eV.", "check_against_measurements": {"summary": "This method failed its comparison with measurements on such contacts. Against published electron barriers of 13 contacts on GaN and AlN, it was 1.16 eV off (root mean square), though studies of n-type and p-type layers differ by more than that among themselves. Within one study, the difference between two contacts was 1.00 eV off, which is worse than the 0.42 eV of predicting none. AlGaN₂, BN, most compounds and interface energies are unchecked. That comparison came before the search was made to favour stoichiometric faces, and a rerun of most of its cases was still worse than predicting none. The calculated gaps of GaN and AlN are 3.15 and 5.61 eV, against a measured 3.43 (Liu et al., MRS Proceedings) and 6.02 (Physical Review B 82, 075208, 2010). So these values are this method's, and aren't known to be a real contact's.", "properties": {}}, "notes": ["with one cell, the barrier is that of the arrangement found, and another search could give a different one", "on this polar face the barrier is rough, as the potential's slope in the semiconductor's middle is followed in a straight line to the face", "every interface is clean and at 0 K; the search lets the outer 3 to 4 Å of each crystal mix, which for a reactive metal can take up most or all of the contact, as that may be only 11 Å thick", "the search is short and can miss the lowest arrangement, and the barriers have no image lowering or band bending", "the k-mesh is shifted to leave out the zone's centre, so states at a band's very edge aren't sampled; a negative barrier means that the Fermi level lies in the band, and its size is rough", "VASP supplied the band edges' small steps from the k-mesh to the true extrema, and the spin–orbit shift", "in choosing the cells, any more or less N than a stoichiometric face has was priced at whichever end of the semiconductor's range of chemical potentials favours it least", "the search could add or remove outer atoms, so the element that meets the contact needn't be the one that usually ends this face"], "electron_barrier_eV": 2.79, "hole_barrier_eV": 2.82, "hse06_band_gap_eV": 5.61, "interface_energy_J_per_m2": 1.2, "interface_energy_with_no_reservoir_J_per_m2": 1.27, "values_are": "means over the cells", "cells_without_a_result": 0, "barrier_standard_error_eV": 0.27, "barrier_standard_error_is": "from the 0.27 eV by which such a contact's cells usually scatter", "chemical_potentials_against_the_elements_eV": {"Al": -1.63, "N": -1.63, "La": -0.52, "Ni": -0.17}, "cells": [{"contact_face": "(0001)", "contact_strains_percent": [-5.3, -5.3], "area_angstrom2": 58.5, "formula": "Al63La22N63Ni63", "electron_barrier_eV": 2.79, "hole_barrier_eV": 2.82, "interface_energy_J_per_m2": 1.2, "rough_electron_barrier_at_the_opposite_face_eV": 2.71, "k_mesh": [4, 4, 1], "largest_force_eV_per_angstrom": 0.05, "relaxation_settled": true, "thickest_mixed_layer_angstrom": 0.0, "contact_atoms": 85, "contact_atoms_over_3.6_angstrom_from_the_semiconductors": 72, "structure_from_the_learned_potential": {"lattice_angstrom": [[6.212, 5.38, 0.0], [-7.765, 2.69, 0.0], [-5.457, -1.027, 44.484]], "species": ["La", "La", "La", "Ni", "Ni", "Ni", "La", "La", "La", "Ni", "Ni", "Ni", "Ni", "Ni", "Ni", "Ni", "Ni", "Ni", "Al", "Al", "Al", "Al", "Al", "Al", "Al", "N", "N", "N", "N", "N", "N", "N", "Al", "Al", "Al", "Al", "Al", "Al", "Al", "N", "N", "N", "N", "N", "N", "N", "Al", "Al", "Al", "Al", "Al", "Al", "Al", "N", "N", "N", "N", "N", "N", "N", "Al", "Al", "Al", "Al", "Al", "Al", "Al", "N", "N", "N", "N", "N", "N", "N", "Al", "Al", "Al", "Al", "Al", "Al", "Al", "N", "N", "N", "N", "N", "N", "N", "Al", "Al", "Al", "Al", "Al", "Al", "Al", "N", "N", "N", "N", "N", "N", "N", "Al", "Al", "Al", "Al", "Al", "Al", "Al", "N", "N", "N", "N", "N", "N", "N", "Al", "Al", "Al", "Al", "Al", "Al", "Al", "N", "N", "N", "N", "N", "N", "N", "Al", "Al", "Al", "Al", "Al", "Al", "Al", "N", "N", "N", "N", "N", "N", "N", "La", "La", "La", "La", "Ni", "Ni", "Ni", "Ni", "Ni", "Ni", "Ni", "Ni", "Ni", "Ni", "Ni", "Ni", "La", "La", "La", "Ni", "Ni", "Ni", "Ni", "Ni", "Ni", "Ni", "Ni", "Ni", "Ni", "Ni", "Ni", "La", "La", "La", "Ni", "Ni", "Ni", "La", "La", "La", "Ni", "Ni", "Ni", "Ni", "Ni", "Ni", "Ni", "Ni", "Ni", "Ni", "Ni", "Ni", "La", "La", "La", "Ni", "Ni", "Ni", "Ni", "Ni", "Ni", "Ni", "Ni", "Ni", "Ni", "Ni", "Ni"], "cartesian_positions_angstrom": [[-2.081, 7.362, -15.722], [1.21, 3.511, -15.721], [-3.781, 2.585, -15.724], [-1.549, 4.488, -15.466], [-6.215, 3.59, -15.043], [3.107, 5.381, -14.814], [-3.715, 5.338, -13.761], [-1.209, 2.183, -13.768], [0.27, 5.933, -13.755], [-4.945, 3.112, -12.911], [-7.259, 2.734, -12.907], [1.335, 2.233, -12.905], [4.44, 5.015, -12.588], [2.119, 4.412, -12.587], [-3.45, 1.344, -12.581], [-2.783, 3.633, -11.942], [-1.675, 5.984, -11.938], [-0.197, 3.844, -11.943], [-4.64, 2.682, -10.375], [-1.569, 8.058, -10.373], [1.551, 2.71, -10.374], [3.107, 5.38, -10.354], [-3.112, 5.376, -10.148], [-1.548, 2.685, -10.151], [0.003, 5.385, -10.148], [-6.211, 3.585, -9.765], [3.094, 3.585, -9.69], [1.558, 6.287, -9.689], [-1.546, 0.886, -9.689], [0.021, 3.57, -9.61], [-1.55, 6.301, -9.61], [-3.13, 3.575, -9.609], [-6.212, 3.586, -7.811], [1.565, 6.287, -7.761], [3.091, 3.592, -7.761], [-1.549, 0.882, -7.761], [0.012, 3.576, -7.706], [-3.12, 3.581, -7.706], [-1.55, 6.291, -7.706], [3.106, 5.38, -7.183], [1.562, 2.674, -7.177], [0.009, 0.014, -7.177], [-4.676, 2.69, -7.177], [0.01, 5.381, -7.179], [-3.113, 5.387, -7.178], [-1.556, 2.68, -7.178], [-4.669, 2.689, -5.267], [-3.109, 5.383, -5.263], [-1.554, 2.684, -5.262], [0.006, 5.381, -5.263], [0.006, 0.009, -5.267], [1.559, 2.681, -5.267], [3.107, 5.379, -5.27], [-6.212, 3.586, -4.678], [3.105, 3.587, -4.686], [-3.108, 3.586, -4.693], [-1.552, 6.278, -4.693], [-1.553, 0.894, -4.686], [0.001, 3.584, -4.693], [1.555, 6.276, -4.686], [-6.212, 3.586, -2.781], [3.106, 3.586, -2.781], [-3.106, 3.586, -2.781], [-1.553, 6.276, -2.781], [-1.553, 0.897, -2.781], [0.0, 3.586, -2.781], [1.553, 6.276, -2.781], [-4.659, 2.69, -2.193], [-3.106, 5.38, -2.193], [-1.553, 2.69, -2.193], [0.0, 5.38, -2.193], [0.0, 0.0, -2.193], [1.553, 2.69, -2.193], [3.106, 5.38, -2.193], [-4.659, 2.69, -0.294], [-3.106, 5.38, -0.294], [-1.553, 2.69, -0.294], [0.0, 5.38, -0.294], [0.0, 0.0, -0.294], [1.553, 2.69, -0.294], [3.106, 5.38, -0.294], [-6.212, 3.586, 0.294], [3.106, 3.586, 0.294], [-3.106, 3.586, 0.294], [-1.553, 6.276, 0.294], [-1.553, 0.897, 0.294], [0.0, 3.586, 0.294], [1.553, 6.276, 0.294], [-6.212, 3.586, 2.193], [3.106, 3.586, 2.193], [-3.106, 3.586, 2.193], [-1.553, 6.276, 2.193], [-1.553, 0.897, 2.193], [0.0, 3.586, 2.193], [1.553, 6.276, 2.193], [-4.659, 2.69, 2.781], [-3.106, 5.38, 2.781], [-1.553, 2.69, 2.781], [0.0, 5.38, 2.781], [0.0, 0.0, 2.781], [1.553, 2.69, 2.781], [3.106, 5.38, 2.781], [-4.659, 2.692, 4.678], [-3.105, 5.38, 4.679], [-1.554, 2.692, 4.678], [0.002, 5.378, 4.676], [0.003, -0.001, 4.675], [1.553, 2.688, 4.677], [3.105, 5.382, 4.676], [-6.213, 3.586, 5.284], [3.104, 3.587, 5.271], [-3.108, 3.587, 5.281], [-1.549, 6.275, 5.276], [-1.55, 0.896, 5.267], [0.002, 3.584, 5.28], [1.549, 6.279, 5.275], [-1.549, 0.902, 7.151], [3.108, 3.59, 7.159], [1.542, 6.283, 7.165], [-1.546, 6.273, 7.168], [0.004, 3.577, 7.174], [-6.213, 3.584, 7.18], [-3.11, 3.593, 7.179], [3.104, 5.393, 7.74], [-3.104, 5.395, 7.76], [-1.556, 2.687, 7.764], [0.004, 5.367, 7.782], [6.204, 5.376, 7.776], [1.565, 2.687, 7.78], [-4.664, 2.688, 7.789], [3.117, 5.418, 9.604], [-3.103, 5.433, 9.651], [6.16, 5.359, 9.657], [0.004, 5.306, 9.67], [-1.592, 2.687, 9.65], [1.608, 2.699, 9.669], [-4.634, 2.714, 9.683], [-3.107, 3.633, 10.251], [3.122, 3.639, 10.302], [-0.004, 3.523, 10.31], [-1.52, 6.254, 10.341], [1.548, 6.263, 10.348], [-1.565, 0.907, 10.342], [-6.243, 3.568, 10.352], [0.032, 7.091, 12.172], [0.08, 2.011, 12.234], [2.957, 5.004, 12.489], [-2.721, 4.373, 12.573], [-0.009, 4.802, 14.306], [-3.128, 2.111, 14.352], [-4.768, 3.88, 14.368], [-1.579, 6.571, 14.414], [4.709, 5.725, 14.426], [1.541, 3.06, 14.425], [3.876, 3.435, 14.49], [-0.876, 2.666, 14.521], [0.836, 6.952, 14.566], [-1.873, 1.654, 16.481], [-0.318, 6.076, 16.47], [2.79, 2.523, 16.481], [-2.365, 4.358, 16.386], [0.758, 0.757, 16.275], [2.328, 5.242, 16.377], [4.926, 4.372, 16.51], [0.262, 3.492, 16.499], [-4.368, 2.6, 16.499], [-0.8, 2.557, 18.498], [0.752, 7.037, 18.48], [3.857, 3.452, 18.512], [4.642, 5.703, 18.527], [-0.02, 4.802, 18.539], [-4.687, 3.905, 18.531], [-3.126, 2.108, 18.541], [-1.568, 6.591, 18.528], [1.532, 3.003, 18.526], [-2.351, 4.352, 19.96], [0.756, 0.764, 19.93], [2.308, 5.25, 19.959], [-1.834, 1.664, 20.784], [-0.281, 6.144, 20.783], [2.826, 2.56, 20.784], [4.901, 4.356, 21.592], [0.24, 3.448, 21.593], [-4.428, 2.56, 21.593], [-0.547, 1.221, 23.039], [1.008, 5.699, 23.039], [-3.646, 4.806, 23.04], [3.343, 6.153, 23.041], [-1.315, 5.25, 23.042], [1.796, 1.668, 23.042], [-2.095, 3.011, 23.045], [-0.54, 7.486, 23.044], [2.57, 3.905, 23.043], [-2.351, 4.36, 25.102], [0.753, 0.772, 25.056], [2.307, 5.258, 25.079], [4.9, 4.364, 25.144], [0.244, 3.455, 25.145], [-4.427, 2.564, 25.146], [-1.859, 1.691, 25.112], [-0.286, 6.11, 25.112], [2.865, 2.573, 25.112], [-1.334, 5.272, 27.212], [1.799, 1.67, 27.114], [3.356, 6.138, 27.163], [-2.065, 3.019, 27.212], [-0.54, 7.487, 27.115], [2.55, 3.904, 27.162], [-3.651, 4.778, 27.212], [-0.547, 1.223, 27.119], [1.018, 5.719, 27.167]]}, "structure_relaxed_in_r2scan": {"lattice_angstrom": [[6.212, 5.38, 0.0], [-7.765, 2.69, 0.0], [-5.449, -1.014, 44.674]], "species": ["La", "La", "La", "Ni", "Ni", "Ni", "La", "La", "La", "Ni", "Ni", "Ni", "Ni", "Ni", "Ni", "Ni", "Ni", "Ni", "Al", "Al", "Al", "Al", "Al", "Al", "Al", "N", "N", "N", "N", "N", "N", "N", "Al", "Al", "Al", "Al", "Al", "Al", "Al", "N", "N", "N", "N", "N", "N", "N", "Al", "Al", "Al", "Al", "Al", "Al", "Al", "N", "N", "N", "N", "N", "N", "N", "Al", "Al", "Al", "Al", "Al", "Al", "Al", "N", "N", "N", "N", "N", "N", "N", "Al", "Al", "Al", "Al", "Al", "Al", "Al", "N", "N", "N", "N", "N", "N", "N", "Al", "Al", "Al", "Al", "Al", "Al", "Al", "N", "N", "N", "N", "N", "N", "N", "Al", "Al", "Al", "Al", "Al", "Al", "Al", "N", "N", "N", "N", "N", "N", "N", "Al", "Al", "Al", "Al", "Al", "Al", "Al", "N", "N", "N", "N", "N", "N", "N", "Al", "Al", "Al", "Al", "Al", "Al", "Al", "N", "N", "N", "N", "N", "N", "N", "La", "La", "La", "La", "Ni", "Ni", "Ni", "Ni", "Ni", "Ni", "Ni", "Ni", "Ni", "Ni", "Ni", "Ni", "La", "La", "La", "Ni", "Ni", "Ni", "Ni", "Ni", "Ni", "Ni", "Ni", "Ni", "Ni", "Ni", "Ni", "La", "La", "La", "Ni", "Ni", "Ni", "La", "La", "La", "Ni", "Ni", "Ni", "Ni", "Ni", "Ni", "Ni", "Ni", "Ni", "Ni", "Ni", "Ni", "La", "La", "La", "Ni", "Ni", "Ni", "Ni", "Ni", "Ni", "Ni", "Ni", "Ni", "Ni", "Ni", "Ni"], "cartesian_positions_angstrom": [[-2.101, 7.327, -15.776], [1.182, 3.519, -15.761], [-3.761, 2.597, -15.761], [-1.557, 4.464, -15.57], [-6.22, 3.596, -15.067], [3.089, 5.387, -14.794], [-3.729, 5.318, -13.793], [-1.191, 2.179, -13.799], [0.252, 5.951, -13.806], [-4.948, 3.115, -12.912], [-7.26, 2.724, -12.929], [1.338, 2.223, -12.893], [4.433, 5.008, -12.617], [2.108, 4.41, -12.6], [-3.457, 1.342, -12.596], [-2.768, 3.633, -11.993], [-1.688, 5.97, -11.978], [-0.215, 3.86, -11.995], [-4.63, 2.69, -10.378], [-1.566, 8.047, -10.379], [1.539, 2.714, -10.377], [3.108, 5.379, -10.385], [-3.105, 5.369, -10.171], [-1.549, 2.698, -10.175], [-0.006, 5.38, -10.175], [-6.212, 3.586, -9.76], [3.093, 3.584, -9.696], [1.558, 6.289, -9.697], [-1.543, 0.888, -9.698], [0.022, 3.571, -9.598], [-1.55, 6.303, -9.602], [-3.131, 3.574, -9.595], [-6.211, 3.587, -7.824], [1.563, 6.287, -7.782], [3.092, 3.59, -7.782], [-1.548, 0.884, -7.783], [0.011, 3.576, -7.719], [-3.12, 3.581, -7.716], [-1.549, 6.291, -7.72], [3.106, 5.38, -7.185], [1.564, 2.675, -7.17], [0.008, 0.016, -7.171], [-4.677, 2.688, -7.17], [0.011, 5.382, -7.17], [-3.112, 5.388, -7.17], [-1.556, 2.679, -7.168], [-4.669, 2.688, -5.271], [-3.11, 5.385, -5.267], [-1.554, 2.684, -5.267], [0.006, 5.382, -5.267], [0.004, 0.01, -5.272], [1.56, 2.682, -5.272], [3.106, 5.38, -5.279], [-6.212, 3.586, -4.672], [3.105, 3.589, -4.68], [-3.109, 3.587, -4.686], [-1.551, 6.279, -4.686], [-1.554, 0.894, -4.68], [0.002, 3.584, -4.686], [1.556, 6.276, -4.68], [-6.212, 3.586, -2.781], [3.106, 3.586, -2.781], [-3.106, 3.586, -2.781], [-1.553, 6.276, -2.781], [-1.553, 0.897, -2.781], [0.0, 3.586, -2.781], [1.553, 6.276, -2.781], [-4.659, 2.69, -2.193], [-3.106, 5.38, -2.193], [-1.553, 2.69, -2.193], [0.0, 5.38, -2.193], [0.0, 0.0, -2.193], [1.553, 2.69, -2.193], [3.106, 5.38, -2.193], [-4.659, 2.69, -0.294], [-3.106, 5.38, -0.294], [-1.553, 2.69, -0.294], [0.0, 5.38, -0.294], [0.0, 0.0, -0.294], [1.553, 2.69, -0.294], [3.106, 5.38, -0.294], [-6.212, 3.586, 0.294], [3.106, 3.586, 0.294], [-3.106, 3.586, 0.294], [-1.553, 6.276, 0.294], [-1.553, 0.897, 0.294], [0.0, 3.586, 0.294], [1.553, 6.276, 0.294], [-6.212, 3.586, 2.193], [3.106, 3.586, 2.193], [-3.106, 3.586, 2.193], [-1.553, 6.276, 2.193], [-1.553, 0.897, 2.193], [0.0, 3.586, 2.193], [1.553, 6.276, 2.193], [-4.659, 2.69, 2.781], [-3.106, 5.38, 2.781], [-1.553, 2.69, 2.781], [0.0, 5.38, 2.781], [0.0, 0.0, 2.781], [1.553, 2.69, 2.781], [3.106, 5.38, 2.781], [-4.66, 2.691, 4.68], [-3.106, 5.378, 4.683], [-1.556, 2.691, 4.682], [-0.001, 5.376, 4.68], [0.002, -0.002, 4.679], [1.552, 2.687, 4.68], [3.103, 5.38, 4.68], [-6.213, 3.584, 5.276], [3.104, 3.586, 5.264], [-3.11, 3.586, 5.277], [-1.551, 6.275, 5.271], [-1.552, 0.895, 5.261], [0.0, 3.583, 5.273], [1.548, 6.278, 5.268], [-1.551, 0.901, 7.154], [3.106, 3.586, 7.16], [1.54, 6.282, 7.165], [-1.548, 6.27, 7.172], [-0.0, 3.572, 7.175], [-6.214, 3.58, 7.179], [-3.112, 3.589, 7.185], [3.1, 5.39, 7.722], [-3.106, 5.392, 7.748], [-1.558, 2.683, 7.754], [0.004, 5.364, 7.762], [6.204, 5.376, 7.76], [1.562, 2.682, 7.761], [-4.667, 2.686, 7.779], [3.106, 5.413, 9.593], [-3.106, 5.429, 9.653], [6.158, 5.365, 9.657], [0.002, 5.298, 9.662], [-1.59, 2.678, 9.661], [1.611, 2.695, 9.66], [-4.641, 2.708, 9.692], [-3.108, 3.63, 10.24], [3.119, 3.641, 10.272], [-0.001, 3.517, 10.279], [-1.521, 6.254, 10.298], [1.54, 6.26, 10.32], [-1.575, 0.898, 10.312], [-6.243, 3.566, 10.331], [-0.012, 7.036, 12.176], [0.183, 2.067, 12.269], [3.048, 5.068, 12.486], [-2.763, 4.317, 12.587], [0.004, 4.807, 14.347], [-3.118, 2.099, 14.382], [-4.764, 3.876, 14.407], [-1.568, 6.559, 14.459], [4.744, 5.732, 14.455], [1.562, 3.077, 14.462], [3.895, 3.435, 14.5], [-0.855, 2.669, 14.535], [0.83, 6.974, 14.572], [-1.853, 1.665, 16.526], [-0.306, 6.089, 16.535], [2.794, 2.552, 16.528], [-2.36, 4.356, 16.373], [0.763, 0.774, 16.297], [2.336, 5.258, 16.354], [4.942, 4.368, 16.566], [0.276, 3.518, 16.56], [-4.381, 2.592, 16.56], [-0.79, 2.563, 18.559], [0.761, 7.044, 18.557], [3.868, 3.46, 18.573], [4.645, 5.704, 18.562], [-0.013, 4.804, 18.589], [-4.673, 3.911, 18.569], [-3.118, 2.116, 18.585], [-1.563, 6.597, 18.587], [1.54, 3.009, 18.576], [-2.341, 4.358, 20.03], [0.761, 0.769, 20.001], [2.31, 5.257, 20.019], [-1.831, 1.671, 20.841], [-0.276, 6.151, 20.849], [2.835, 2.569, 20.839], [4.901, 4.364, 21.646], [0.249, 3.459, 21.648], [-4.418, 2.568, 21.644], [-0.542, 1.227, 23.099], [1.017, 5.705, 23.118], [-3.639, 4.815, 23.117], [3.346, 6.158, 23.118], [-1.309, 5.255, 23.118], [1.802, 1.676, 23.101], [-2.09, 3.017, 23.134], [-0.533, 7.492, 23.129], [2.575, 3.914, 23.14], [-2.358, 4.372, 25.175], [0.755, 0.786, 25.11], [2.311, 5.268, 25.175], [4.904, 4.365, 25.245], [0.245, 3.457, 25.233], [-4.426, 2.566, 25.239], [-1.857, 1.68, 25.198], [-0.28, 6.1, 25.2], [2.869, 2.569, 25.203], [-1.33, 5.273, 27.312], [1.797, 1.666, 27.201], [3.359, 6.141, 27.291], [-2.062, 3.017, 27.267], [-0.536, 7.495, 27.171], [2.552, 3.899, 27.267], [-3.647, 4.781, 27.323], [-0.538, 1.221, 27.199], [1.018, 5.722, 27.291]]}}], "notes_on_the_results": {"notes": ["the search could add or remove atoms at the chemical potentials given, as if from a reservoir, and the interface energy includes what that gained; had the two crystals been their only source, with pure elements left over, the same cells would give 1.27 J/m², or less if those elements reacted in turn"]}, "run_times": ["structure search with the learned potential PET-MAD (211 atoms): 954 s on 16 vCPUs (AMD EPYC).", "r²SCAN relaxation in our DFT code (211 atoms): 372 s on 16 vCPUs (Intel Xeon).", "r²SCAN single point in our DFT code (211 atoms): 10,504 s on 16 vCPUs (Intel Xeon)."]}